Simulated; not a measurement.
{"formula": "Li5TaO5", "space_group": "C2/c", "property": "effective masses", "method": {"name": "r²SCAN without spin–orbit coupling or phonons, as the bare bands' conductivity masses, averaged over each edge's carriers at 300 K", "program": "The DFT code and BoltzTraP2 26.3.1", "known_error": "We have no test on bands as narrow as its holes', whose masses depend strongly on the functional, and whose real carriers often hop as small polarons, while in our tests the electrons' masses of 12 semiconductors were 8% off HSE06's."}, "notes": ["A carrier's mass is the harmonic mean over directions.", "The distance to the next band is the least at one k-point, among the states within 0.1 eV of the edge.", "Values are capped at 50 mₑ. A heavier mass is only rough, and the interpolation's noise can make it far too light.", "Coordinates of k are in the reciprocal axes of the conventional cell.", "The remaining notes are on the crystal's structure and ground state.", "In a wide-gap oxide of Ti, V, Nb, Ta, Mo or W, the gap in r²SCAN is typically 0 to 15% below the measured edge of absorption, by our tests."], "caution": "The crystal's structure or ground state is in some doubt; see the notes after the results.", "structure": {"cell": {"a": 5.664, "b": 9.209, "c": 8.971, "beta": 104.5}, "sites": [["Li", "4e", 0, 0.1703, 0.25], ["Li", "8f", 0.1243, 0.3256, 0.0601], ["Li", "8f", 0.1583, 0.1148, 0.5415], ["Ta", "4e", 0, 0.5875, 0.25], ["O", "4e", 0, 0.3855, 0.25], ["O", "8f", 0.1586, 0.3312, 0.6061], ["O", "8f", 0.1871, 0.1127, 0.0883]], "relaxed_in": "r²SCAN", "starting_structure": "a calculated one from the Materials Project"}, "values": {"electron_mass_mₑ": 0.78, "electron_masses_by_direction_mₑ": {"along b": 0.63, "at 6° from a": 0.86, "at 6° from the normal to the ab plane": 0.92}, "electron_density_of_states_mass_mₑ": 0.77, "effective_density_of_conduction_states_at_300_K_per_cm3": 1.7e+19, "conduction_bottom_at": "Γ", "distance_to_the_next_conduction_band_eV": 0.49, "hole_mass_mₑ": 3.6, "hole_masses_by_direction_mₑ": {"at 5° from the normal to the bc plane": 1.5, "at 5° from c": 6.6, "along b": "over 50"}, "hole_density_of_states_mass_mₑ": 11, "effective_density_of_valence_states_at_300_K_per_cm3": 9.3e+20, "valence_top_at": "near k = (0.01, 0.75, −0.35)", "distance_to_the_next_valence_band_eV": 0.0}, "ground_state": {"method": "r²SCAN", "program": "dft", "energy_above_hull_meV_per_atom": 42, "magnetic_order": "none"}, "notes_on_the_results": {"notes": ["Holes, whose edge lies at a point near k = (0.01, 0.75, −0.35): 1.48 mₑ at 5° from the normal to the bc plane, 6.60 at 5° from c and 60 along b, with a harmonic mean of 3.56. Their density-of-states mass, with all bands and valleys, is 11.1 mₑ. At the edge's own wavevector, the next band lies 0.03 eV lower. Among the states within 0.1 eV of the edge, that vertical distance falls to zero.", "The remaining notes are on the crystal's structure and ground state.", "Another structure of this formula, one from the Materials Project in space group C2/m, lies 38 meV per atom below the crystal."]}, "run_times": {"this_property": ["r²SCAN single point with band energies, 5 runs (22 atoms, 45 k-points): from 7 s (bands at 88 k-points) to 15 s (bands at 320 k-points) on 16 vCPUs (AMD EPYC), summing to 62 s.", "r²SCAN single point with band energies (22 atoms, 45 k-points, bands at 1 k-point): 9 s on 4 vCPUs (AMD EPYC).", "BoltzTraP2, band interpolation and Boltzmann transport (22 atoms, 8 bands, 584 irreducible k-points): 9 s on 4 vCPUs (AMD EPYC).", "Together these used 18 vCPU-minutes."]}}